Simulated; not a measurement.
{"series": "Defects on Ga's site in β-Ga2O3, at a charge of +2, as scatterers of heat", "what_changes": "the guest", "about": "These values are gathered from the members' own records, and the series may have further members that aren't given here. A pair of members is compared in the methods that have both. The methods disagree on it if two put it in opposite orders, each by more than any stated margin, and it's otherwise too close to tell if one is within that margin. Signs are counted likewise. A percentage is null where the mean size is within the margin. Agreement between methods doesn't show that they're right.", "quantities": [{"quantity": "the thermal resistivity that 1e20 defects per cm³ add at 300 K, in m K/kW", "methods_and_checks": ["Each value is from VASP's force constants in that method, our T-matrix for one defect, and phono3py's Boltzmann equation, with our own sum over the three lowest branches. HSE06 and PBEsol take part of their force constants from r²SCAN, so the three aren't independent. Scattering by free carriers is left out, and for dopants that give them the measured added resistivity is typically four times r²SCAN's. For other impurities r²SCAN's is typically off by a factor of 1.6, either way. Both missed our pass mark of 1.5. Defects nearly always lower the conductivity, so the tally of signs says little here."], "members": [{"member": "P", "note": "It's at 4i (0.0907, 0, 0.295).", "r²SCAN": 10.1, "HSE06": 11.2, "PBEsol": 10.2}, {"member": "V", "note": "It's at 4i (0.3412, 0, 0.1853).", "r²SCAN": 12.0, "HSE06": 15.1, "PBEsol": 13.8}, {"member": "Fe", "note": "It's at 4i (0.3412, 0, 0.1853).", "r²SCAN": 7.2, "HSE06": 7.38, "PBEsol": 8.21}, {"member": "As", "note": "It's at 4i (0.3412, 0, 0.1853).", "r²SCAN": 4.38, "HSE06": 4.72, "PBEsol": 4.51}, {"member": "Nb", "note": "It's at 4i (0.3412, 0, 0.1853).", "r²SCAN": 11.9, "HSE06": 12.2, "PBEsol": 13.6}, {"member": "Sb", "note": "It's at 4i (0.3412, 0, 0.1853).", "r²SCAN": 5.31, "HSE06": 5.24, "PBEsol": 5.36}, {"member": "Ta", "note": "It's at 4i (0.3412, 0, 0.1853).", "r²SCAN": 18.1, "HSE06": 18.3, "PBEsol": 19.9}, {"member": "W", "note": "It's at 4i (0.3412, 0, 0.1853).", "r²SCAN": 15.1, "HSE06": 14.8, "PBEsol": 15.9}, {"member": "Au", "note": "It's at 4i (0.3412, 0, 0.1853).", "r²SCAN": 9.87, "HSE06": 9.39, "PBEsol": 10.4}], "agreement": {"all methods": {"on_each_member's_sign": {"agree": 9, "disagree": 0}, "on_each_pair's_order": {"agree": 34, "disagree": 2}}, "HSE06 against r²SCAN": {"on_each_member's_sign": {"agree": 9, "disagree": 0}, "on_each_pair's_order": {"agree": 35, "disagree": 1}, "mean_difference": 0.486, "mean_absolute_difference_as_percent_of_the_mean_size": 6.5, "mean_absolute_difference_in_changes_between_members_as_percent_of_their_mean_size": 20.3}, "PBEsol against r²SCAN": {"on_each_member's_sign": {"agree": 9, "disagree": 0}, "on_each_pair's_order": {"agree": 35, "disagree": 1}, "mean_difference": 0.88, "mean_absolute_difference_as_percent_of_the_mean_size": 8.4, "mean_absolute_difference_in_changes_between_members_as_percent_of_their_mean_size": 16.4}}}, {"quantity": "the fall in the conductivity, as a mean over directions, at 300 K with 1e20 defects per cm³, in per cent", "methods_and_checks": ["Each value is from VASP's force constants in that method, our T-matrix for one defect, and phono3py's Boltzmann equation, with our own sum over the three lowest branches. HSE06 and PBEsol take part of their force constants from r²SCAN, so the three aren't independent. Scattering by free carriers is left out, and for dopants that give them the measured added resistivity is typically four times r²SCAN's. For other impurities r²SCAN's is typically off by a factor of 1.6, either way. Both missed our pass mark of 1.5. Defects nearly always lower the conductivity, so the tally of signs says little here."], "members": [{"member": "P", "note": "It's at 4i (0.0907, 0, 0.295).", "r²SCAN": 16.1, "HSE06": 15.5, "PBEsol": 14.9}, {"member": "V", "note": "It's at 4i (0.3412, 0, 0.1853).", "r²SCAN": 18.6, "HSE06": 19.9, "PBEsol": 19.1}, {"member": "Fe", "note": "It's at 4i (0.3412, 0, 0.1853).", "r²SCAN": 12.0, "HSE06": 10.8, "PBEsol": 12.4}, {"member": "As", "note": "It's at 4i (0.3412, 0, 0.1853).", "r²SCAN": 7.7, "HSE06": 7.2, "PBEsol": 7.2}, {"member": "Nb", "note": "It's at 4i (0.3412, 0, 0.1853).", "r²SCAN": 18.5, "HSE06": 16.7, "PBEsol": 18.9}, {"member": "Sb", "note": "It's at 4i (0.3412, 0, 0.1853).", "r²SCAN": 9.2, "HSE06": 7.9, "PBEsol": 8.4}, {"member": "Ta", "note": "It's at 4i (0.3412, 0, 0.1853).", "r²SCAN": 25.6, "HSE06": 23.1, "PBEsol": 25.6}, {"member": "W", "note": "It's at 4i (0.3412, 0, 0.1853).", "r²SCAN": 22.3, "HSE06": 19.6, "PBEsol": 21.5}, {"member": "Au", "note": "It's at 4i (0.3412, 0, 0.1853).", "r²SCAN": 15.8, "HSE06": 13.4, "PBEsol": 15.1}], "agreement": {"margin": 1.0, "all methods": {"on_each_member's_sign": {"agree": 9, "disagree": 0}, "on_each_pair's_order": {"agree": 32, "disagree": 0, "too_close_to_tell": 4}}, "HSE06 against r²SCAN": {"on_each_member's_sign": {"agree": 9, "disagree": 0}, "on_each_pair's_order": {"agree": 32, "disagree": 0, "too_close_to_tell": 4}, "mean_difference": -1.3, "mean_absolute_difference_as_percent_of_the_mean_size": 9.8, "mean_absolute_difference_in_changes_between_members_as_percent_of_their_mean_size": 20.7}, "PBEsol against r²SCAN": {"on_each_member's_sign": {"agree": 9, "disagree": 0}, "on_each_pair's_order": {"agree": 34, "disagree": 0, "too_close_to_tell": 2}, "mean_difference": -0.3, "mean_absolute_difference_as_percent_of_the_mean_size": 3.6, "mean_absolute_difference_in_changes_between_members_as_percent_of_their_mean_size": 10.6}}}, {"quantity": "the guest's mean stiffness against being moved alone, as a change in per cent from that of the atom that it replaces", "methods_and_checks": ["Each value is from VASP's force constants in that method, our T-matrix for one defect, and phono3py's Boltzmann equation, with our own sum over the three lowest branches. HSE06 and PBEsol take part of their force constants from r²SCAN, so the three aren't independent. Scattering by free carriers is left out, and for dopants that give them the measured added resistivity is typically four times r²SCAN's. For other impurities r²SCAN's is typically off by a factor of 1.6, either way. Both missed our pass mark of 1.5."], "members": [{"member": "P", "note": "It's at 4i (0.0907, 0, 0.295).", "r²SCAN": 141.0, "HSE06": 155.0, "PBEsol": 146.0}, {"member": "V", "note": "It's at 4i (0.3412, 0, 0.1853).", "r²SCAN": 63.0, "HSE06": 86.0, "PBEsol": 69.0}, {"member": "Fe", "note": "It's at 4i (0.3412, 0, 0.1853).", "r²SCAN": 65.0, "HSE06": 66.0, "PBEsol": 76.0}, {"member": "As", "note": "It's at 4i (0.3412, 0, 0.1853).", "r²SCAN": 84.0, "HSE06": 103.0, "PBEsol": 89.0}, {"member": "Nb", "note": "It's at 4i (0.3412, 0, 0.1853).", "r²SCAN": 70.0, "HSE06": 81.0, "PBEsol": 77.0}, {"member": "Sb", "note": "It's at 4i (0.3412, 0, 0.1853).", "r²SCAN": 122.0, "HSE06": 140.0, "PBEsol": 126.0}, {"member": "Ta", "note": "It's at 4i (0.3412, 0, 0.1853).", "r²SCAN": 82.0, "HSE06": 93.0, "PBEsol": 90.0}, {"member": "W", "note": "It's at 4i (0.3412, 0, 0.1853).", "r²SCAN": 105.0, "HSE06": 120.0, "PBEsol": 121.0}, {"member": "Au", "note": "It's at 4i (0.3412, 0, 0.1853).", "r²SCAN": 172.0, "HSE06": 212.0, "PBEsol": 191.0}], "agreement": {"margin": 2.0, "all methods": {"on_each_member's_sign": {"agree": 9, "disagree": 0}, "on_each_pair's_order": {"agree": 32, "disagree": 2, "too_close_to_tell": 2}}, "HSE06 against r²SCAN": {"on_each_member's_sign": {"agree": 9, "disagree": 0}, "on_each_pair's_order": {"agree": 33, "disagree": 1, "too_close_to_tell": 2}, "mean_difference": 16.9, "mean_absolute_difference_as_percent_of_the_mean_size": 16.8, "mean_absolute_difference_in_changes_between_members_as_percent_of_their_mean_size": 26.8}, "PBEsol against r²SCAN": {"on_each_member's_sign": {"agree": 9, "disagree": 0}, "on_each_pair's_order": {"agree": 33, "disagree": 0, "too_close_to_tell": 3}, "mean_difference": 9.0, "mean_absolute_difference_as_percent_of_the_mean_size": 9.0, "mean_absolute_difference_in_changes_between_members_as_percent_of_their_mean_size": 13.5}}}]}